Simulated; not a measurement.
{"formula": "KBaCrO4", "space_group": "Pnma", "property": "relaxed structure and formation energy", "method": {"name": "r²SCAN+U (U = 1 eV on Cr)", "program": "dft", "known_error": "On oxides and halides with a U in our tests, it missed measured formation enthalpies by 0.03 eV per atom and volumes by 1% on average. Its competing phases and elements may have used any of our builds. Put on one zero, their energies agreed within 0.13 meV per atom in nine of ten, but about one magnetic run in fifty ended in another state."}, "notes": ["A learned potential took the relaxation's first steps, and DFT finished it. No distortion of lower symmetry was looked for, except any that an order of spins or orbitals brings, so the crystal may be unstable against one.", "The hull is built from a list of measured and predicted phases of these elements, in the same method. Most of those were relaxed by a learned potential and then loosely by DFT, which in a few left the potential's cell as it was.", "The energies of the metals with a U, and of O₂, F₂ and Cl₂, each have a shift that is fitted to measured formation enthalpies.", "A label such as O1 counts that element's sites, in the structure's order.", "The formation energy is relative to bcc K, bcc Ba, Cr's fitted energy and O₂'s fitted energy.", "Our list of phases has no other structure of this formula, so none was compared.", "r²SCAN+U can choose the wrong magnetic order, or give one to a crystal that really has none."], "caution": "Some of these results are doubtful; see the notes after them.", "structure": {"cell": {"a": 7.755, "b": 5.822, "c": 10.368}, "sites": [["K", "4c", 0.1597, 0.25, 0.0807], ["Ba", "4c", 0.4894, 0.25, 0.8066], ["Cr", "4c", 0.2321, 0.25, 0.4189], ["O", "4c", 0.0138, 0.25, 0.4238], ["O", "4c", 0.3011, 0.25, 0.5751], ["O", "8d", 0.1946, 0.5134, 0.8407]], "relaxed_in": "r²SCAN+U (U = 1 eV on Cr)", "before_relaxation": {"source": "a guess, made by putting other elements into another crystal's structure, and relaxing or resizing it with learned potentials", "space_group": "Pnma", "cell": {"a": 7.78, "b": 5.892, "c": 10.364}, "sites": [["K", "4c", 0.159, 0.25, 0.073], ["Ba", "4c", 0.498, 0.25, 0.8022], ["Cr", "4c", 0.2252, 0.25, 0.4185], ["O", "4c", 0.0081, 0.25, 0.4282], ["O", "4c", 0.3108, 0.25, 0.5709], ["O", "8d", 0.209, 0.5119, 0.8398]]}}, "values": {"formation_energy_eV_per_atom": -2.45, "energy_above_hull_meV_per_atom": 0, "band_gap_eV": 0.38, "gap_is_direct": true, "least_direct_gap_eV": 0.38, "density_g_per_cm3": 4.15, "volume_Å3_per_atom": 16.72, "magnetic_order": "ferromagnetic", "kind_of_order_is_decided_in_this_method": false, "net_moment_μB_per_formula_unit": 1.0, "dimensions_of_bonding": 3, "is_polar": false, "nearest_neighbours_Å": {"Cr–O": 1.69, "Ba–O": 2.69, "K–O": 2.75}, "neighbours": {"K": "10 O at 2.75 to 3.23 Å [1 more O at 3.73 Å]", "Ba": "9 O (7 at 2.69 to 2.81 and 2 at 3.15 Å)", "Cr": "4 O (1 at 1.69, 2 at 1.70 and 1 at 1.71 Å) [CrO₄ tetrahedron]", "O1": "1 Cr at 1.69 Å, 1 K at 2.75 Å and 3 Ba (1 at 2.80 and 2 at 3.15 Å)", "O2": "1 Cr at 1.71 Å, 2 Ba at 2.71 and 2.81 Å and 3 K (2 at 2.93 and 1 at 3.22 Å)", "O3": "1 Cr at 1.70 Å, 2 Ba at 2.69 and 2.78 Å and 3 K (1 at 2.94, 1 at 3.18 and 1 at 3.23 Å)"}, "shortest_distances_of_other_pairs_Å": {"K–Cr": 3.32, "Ba–Cr": 3.41, "K–Ba": 3.82}, "lowest_mixture_of_other_formulas": [{"formula": "Ba2CrO4", "space_group": "Pnma", "share_of_atoms": 0.5, "formation_energy_eV_per_atom": -2.773, "structure_is_from": "the Materials Project"}, {"formula": "K2CrO4", "space_group": "Pnma", "share_of_atoms": 0.5, "formation_energy_eV_per_atom": -2.085, "structure_is_from": "the Materials Project"}], "energy_above_that_mixture_meV_per_atom": -21}, "notes_on_the_results": {"notes": ["The lowest orders that were compared lie within 1 meV per magnetic atom of each other, so in this method the crystal would order only below about 10 K, if at all, unless other pairs of spins couple more strongly.", "Through its 9 O, Ba shares faces with 2 Ba, edges with 2 Ba and 3 Cr, and corners with 2 Ba and 3 Cr. Through its 4 O, Cr shares edges with 3 Ba, and corners with 3 Ba. That count leaves out K.", "The magnetic order is undecided, since the lowest states are too close to rank with confidence.", "The gap depends on the order: in r²SCAN+U and on the same k-points, another state, with opposed spins and no net moment, has a gap that is 0.30 eV wider.", "Occupations of the d shells' natural orbitals, out of 1 for each spin, with U = 1 eV on Cr: Cr, majority 0.96, 0.43 × 2, 0.42, 0.38 and minority 0.39, 0.38, 0.37, 0.34, 0.27.", "The electrons with a U may settle in several states, and this is the lowest that a search found in this cell.", "The band gap is direct, at Γ. Both edges of the gap belong to the majority spin.", "In our tests on oxides of tetravalent or pentavalent Cr, so narrow a gap in r²SCAN with a U was typically a quarter of HSE06's. So it may be several times too narrow, though the only one that we could set against measurement was too wide."]}, "run_times": {"relaxation_and_ground_state": ["The learned potential PET-OMat, first guess at the structure, which DFT may not use (28 atoms): 14 s on 4 vCPUs (Intel Xeon).", "r²SCAN+U single point, 5 runs (28 atoms): from 25 s (12 k-points, spin-polarised, light settings) to 40 s (24 k-points, spin-polarised) on 4 vCPUs (Intel Xeon), summing to 2.9 min.", "r²SCAN+U single point, 23 runs (spin-polarised): from 10 s (28 atoms, 54 k-points, light settings) to 67 s (56 atoms, 3×3×3 k-mesh, light settings) on 16 vCPUs, summing to 11 min.", "r²SCAN+U search for the lowest filling of the orbitals, 2 runs (28 atoms, 8 k-points, spin-polarised, light settings): 36 s to 6.8 min each on 4 vCPUs (Intel Xeon).", "r²SCAN+U relaxation (28 atoms, 54 k-points, spin-polarised, 7 steps): 28 s on 16 vCPUs (Intel Xeon).", "r²SCAN+U single point with band energies, 2 runs (28 atoms, 96 k-points, spin-polarised): 30 s (bands at 4 k-points) and 69 s (bands at 72 k-points) on 16 vCPUs (Intel Xeon).", "Together these used 4.2 vCPU-hours."]}}